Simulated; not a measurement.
{"formula": "GaV4S8", "space_group": "F-43m", "property": "the elastic constants, and the bulk, shear and Young's moduli", "method": {"name": "small strains, starting from the crystal as relaxed in r²SCAN+D3", "program": "our DFT code", "run_in": "r²SCAN+D3", "as_run": ["Our DFT code strained the relaxed crystal, in r²SCAN+D3."], "in_general": "The cell is strained slightly along each independent direction, its atoms are relaxed, and the elastic constants are read from the stresses, in the ground state's own method and magnetic order. The moduli are Hill's means for a dense polycrystal at 0 K. They say how a perfect crystal gives at first, and nothing of when it yields or breaks. Our DFT code, VASP or ABINIT gives the forces and stresses, and our own scripts fit the constants to them. Outside our DFT code they also relax the atoms, and they correct VASP's stress for its cutoff.", "caveats": ["The ground state's runs didn't search the filling of the open d or f shell, so a state of lower energy, perhaps with a gap, may have been missed."]}, "notes": ["Our DFT code strained the relaxed crystal, in r²SCAN+D3."], "structure": {"cell": {"a": 9.634}, "sites": [["Ga", "4a", 0, 0, 0], ["V", "16e", 0.3939, 0.3939, 0.3939], ["S", "16e", 0.1357, 0.1357, 0.1357], ["S", "16e", 0.6295, 0.6295, 0.6295]], "relaxed_in": "r²SCAN+D3", "starting_structure": "a measured one from the Crystallography Open Database"}, "values": {"bulk_modulus_in_GPa": 87, "shear_modulus_in_GPa": 54, "Young's_modulus_in_GPa": 133}, "notes_on_the_results": {"notes": ["Elastic constants in GPa (atoms relaxed under strains of about 2%): C₁₁ = 146, C₁₂ = 57.4, C₄₄ = 61.0.", "A polycrystal, by Hill's mean: bulk modulus 86.8 GPa, shear modulus 53.6 GPa, Young's modulus 133 GPa, Poisson's ratio 0.24."]}, "run_times": {"this_calculation": ["Our DFT code, r²SCAN+D3 relaxation in a fixed cell for the elastic constants, 3 runs (13 atoms, 10×10×10 k-mesh, spin-polarised): from 82 s (3 steps) to 11 min (6 steps) on 16 vCPUs, summing to 18 min."]}}